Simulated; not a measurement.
{"title": "Cl₂ breaking the last Si–O back bond of (*O)SiCl₃, on amorphous SiO₂ with 4.1 OH per nm² (after 2 HCl), at site 1", "sort": "cleavage of the last back bond", "process": "chemical etching, by neutral molecules or atoms in a vacuum, with no ions, light or solvent", "equation": "(*O)SiCl₃ + Cl₂(g) → *OCl + SiCl₄(g)", "notation": "A star marks an atom that is bound to the rest of the solid, a dot a dangling bond, and (g) one molecule or atom in the gas.", "surface": "amorphous SiO₂ with 4.1 OH per nm². On the reacting Si atom, Cl took the place of OH. The surface had already been through (*O)₃SiCl + HCl(g) → (*O)₂SiCl₂ + *OH. Then came (*O)₂SiCl₂ + HCl(g) → (*O)SiCl₃ + *OH. Each earlier step gave the lowest such product that a search found, whatever its barrier. The values are those of this slab's site 1 alone, and a glass's other sites can differ widely, even with the same formula.", "molecules": ["Cl₂, chlorine"], "series": [{"series": "A molecule breaks one of a surface atom's bonds (the proton's relay: none; the surface: amorphous SiO₂ with 4.1 OH per nm²; the site: 1; the bond: to *O (a back bond); the atom's end groups: Cl₃; the atom's bonds to the solid: 1; the earlier steps: 2 × HCl)", "what_changes": "the etchant", "here": "Cl₂"}, {"series": "A molecule breaks one of a surface atom's bonds (the etchant: Cl₂; the proton's relay: none; the atom's end groups: Cl₃; the atom's bonds to the solid: 1; the earlier steps: 2 × HCl; the kind of bond: one to the solid)", "what_changes": "the surface and its site", "here": "amorphous SiO₂ with 4.1 OH per nm²; site 1; (*O)SiCl₃; bond to *O (a back bond)"}, {"series": "A molecule breaks one of a surface atom's bonds (the etchant: Cl₂; the proton's relay: none; the surface: amorphous SiO₂ with 4.1 OH per nm²; the site: 1; the atom's end groups at first: Cl; the kind of bond: one to the solid; the earlier steps' gas: HCl)", "what_changes": "the number of earlier steps on that atom", "here": "2, (*O)SiCl₃, bond to *O (a back bond)"}, {"series": "A molecule breaks one of a surface atom's bonds (the etchant: X₂; the proton's relay: none; the surface: amorphous SiO₂ with 4.1 OH per nm²; the site: 1; the bond: to *O (a back bond); the atom's end groups: X₃; the atom's bonds to the solid: 1; the earlier steps: 2 × HX)", "what_changes": "the halogen X", "here": "Cl"}], "method": {"slab": "The slab was cut from a glass that the learned potential PET-MAD-S 1.6 quenched from the melt, and that r²SCAN+rVV10 relaxed to zero stress. Its lower part is held, and the cut bonds there are capped with H or OH. That potential chose which silanols to condense, and annealed the top, and r²SCAN+rVV10 then chose among several forms. For this record DFT relaxed all but the 34 held atoms of the slab's 104 (Si₂₉H₁₃O₅₉Cl₃), in a periodic cell of 12.05 by 12.04 Å at 91° (1.45 nm²) that is 27.5 Å high. The cell's sides and the held atoms' places were set beforehand, with our DFT code, another plane-wave PAW code.", "dft": "Plane-wave PAW DFT in VASP 6.6.1, with a cutoff of 500 eV, the Γ point alone, Gaussian smearing of 0.01 eV and a dipole correction. Each gas is one molecule in a box, at the same cutoff. The PAW datasets are VASP's Cl_h, H_GW, O_GW_new and Si, whose projectors are applied in real space on slabs. Structures were converged on r²SCAN+rVV10's own forces, to 0.03 eV/Å unless a doubt says otherwise, by our optimiser, in which a learned potential only chooses the next point. Each energy is then a single point from a fresh start, with its total moment held at a whole number. Where a closed shell on a slab had orbitals that polarise easily, or a narrow gap, a start with opposed moments was tried too, and a triplet if that won, if the gap was narrow or, in r²SCAN+rVV10, if one atom had filled and empty levels close together. A molecule with a small gap was tried at other total moments. Other methods began from r²SCAN+rVV10's moments, and on a slab kept an open shell's total. The lowest state is given, and that search can miss a lower one. The values in HSE06-D3(BJ), rev-vdW-DF2 and RPBE are such single points on r²SCAN+rVV10's structures, and not those methods' own minima or saddles. RPBE has no dispersion term, so can put a state that dispersion binds, as it does a large adsorbed molecule, far too high. Short launches in RPBE start each run, seed its spins, and print the charges of r²SCAN+rVV10's orbitals, which they then hold still. Their energies and forces, of which VASP can warn, aren't used. HSE06's exact exchange is on VASP's coarser grid (PRECFOCK = Fast), which by an estimate puts about 1% of such cases off by 0.02 to 0.05 eV, or over 10% of a small value.", "search": "Paths were searched with the potential PET-MAD (PET-MAD-S 1.6, learned from r²SCAN without spin), with D3(BJ) added. From 1 choice of reacting atoms it relaxed 196 poses with the bonds half made, tried to climb from 31 of them to saddles, and drove the bonds from 16 other starts, and found 15 paths, repeats included. 5 of the lowest paths were then tried in DFT. The record gives one that runs downhill from the gas if there is one, and otherwise the lowest, preferring those without side reactions. Each saddle has a negative curvature in DFT, and was followed down on both sides. A lower path, or another reaction altogether, may exist. Any barrier between the gas and the path's start wasn't searched for in DFT. Beside those counts, a second search from 38 new starts, with another learned potential, offered DFT no further path. Paths that begin after some other reaction were refused. The lowest product was also sought by a second search, from new starts.", "clusters": "A value “on a cluster” is the slab's in HSE06-D3(BJ), plus the named method's less HSE06-D3(BJ)'s on H3Cl5OSi2, which is cut from each structure around the reacting atoms, with H on its 3 cut bonds. A gas is its own cluster. Those runs are PySCF's, all-electron and scalar-relativistic (X2C), with density fitting and no counterpoise correction. The functionals are in x2c-TZVPPall with added diffuse functions, and the VV10 and rVV10 terms are evaluated on densities that were converged without them. CCSD(T) is on restricted Hartree–Fock orbitals in x2c-TZVPPall, with a frozen core, and without the empty natural orbitals that MP2 and HSE06 hardly fill. MP2 adds those orbitals and the step to x2c-QZVPPall with diffuse functions, without extrapolating. Whatever the cluster leaves out, such as most of a molecule's binding by dispersion, stays the hybrid's. As a test of the cut, the change from r²SCAN+rVV10 to HSE06-D3(BJ) in the reaction energy differs by 0.06 eV between cluster and slab, or 4% of that value. In six steps of deposition, ωB97M-V's values on a cluster lay a mean 0.07 eV (6%) from its values on the whole slab in our DFT code, mostly binding more, and 0.19 eV (25%) for one adsorption.", "zero_point_terms": "They are harmonic, from the vibrations of 8 atoms at and around the reacting bonds, with all the others held. DFT's are from central differences of 0.03 Å, which soften the turning of an X–H, so that a free H₂'s or HF's reads up to about 200i cm⁻¹. "}, "known_errors": ["Where 17 saddles from the same search were set against experiments, mostly for small molecules on silicon and metals, r²SCAN+rVV10's energy from the gas was off by 0.38 eV on average (70% of their mean size), and too low in 16. Against seven measured activation energies of eliminations from silanes, halodisilanes and germanes in the gas, r²SCAN+rVV10 with zero-point terms was off by 0.18 eV on average (8%), and missed our mark on the changes between like reactions (0.28 eV off, or about 100% of their mean size). On those molecules ωB97M-V (7%) and CCSD(T) (5%) met our marks. The highest step of one atom's removal didn't predict the measured activation energies of eight whole etches of Si and SiO₂, and missed our mark. Three of those, all by halogens or their atoms, had a stage for which no path to a stable product was found, and the other five were off by 0.8 eV on average (about 80%). These checks, and any counts of repeated searches, are from calculations in our DFT code, another code. The quickest 26 of 28 steps that were searched afresh in both codes had the same sort of outcome, though in one a search found only a part of the path. Their r²SCAN+rVV10 barriers and other energies differed by a mean 0.018 eV (under 2%), and by at most 0.05 eV but for two reaction energies (0.13 and 0.28 eV), whose searches probably found different products. The other 2 weren't compared.", "In a random 44 steps with a whole barrier, a harder search from another seed moved that by a mean 0.04 eV (3%), and lowered no highest saddle by over 0.05 eV, but in two it found only a barrier 0.3 or 0.5 eV (5 or 48%) higher. Of eight with a partial or stray path, it lowered one by 1.05 eV (75% of those barriers' mean). Of 11 with no barrier, it gave a saddle in one. ", "Energies are electronic ones, extrapolated to no smearing, with no zero-point, thermal or entropy terms and no spin–orbit coupling. They hold for this slab and coverage, and the slab's size wasn't varied for this case.", "A surface that earlier steps prepared may not be in its lowest form. "], "doubts": ["In this step both of the molecule's halves form new bonds. A step in which one atom is taken and the rest escapes as a radical wasn't searched, and may be easier.", "This is one patch of 1.5 nm² of one glass, whose sites differ from each other and from other patches'. It has strained small rings, and hollows about 5 Å deep.", "Some of these results are doubtful; see the notes after them."], "reacting_bonds": {"mechanism_searched": "The reacting Si atom gains Cl, and the O atom from which it parts gains Cl.", "site_and_mechanism": "directly", "bonds_to_form": ["Si74–Cl105", "O78–Cl106"], "bonds_to_break": ["Cl105–Cl106", "Si74–O78"]}, "outcome": "One saddle was found on the path.", "values": [{"quantity": "barrier", "definition": "The energy of the saddle less that of the adsorbed complex. The path itself starts 0.08 eV above the latter, and no barrier between those two was calculated.", "eV": null, "withheld_because": ["The single point of the saddle, whose energy is the one used, lies 0.44 eV below the run that made its structure, so the two are probably in different electronic states."]}, {"quantity": "saddle's energy from the gas", "definition": "The energy of the saddle less that of the reactants apart. It's negative where the saddle lies below the gas's level.", "eV": null, "withheld_because": ["The single point of the saddle, whose energy is the one used, lies 0.44 eV below the run that made its structure, so the two are probably in different electronic states."]}, {"quantity": "reverse barrier", "definition": "The energy of the saddle less that of the path's end.", "eV": null, "withheld_because": ["The single point of the saddle, whose energy is the one used, lies 0.44 eV below the run that made its structure, so the two are probably in different electronic states."]}, {"quantity": "largest rise", "definition": "Each method's own largest rise from one state to a later one, between the reactants and the products, among the states that it calculated. In r²SCAN+rVV10 it's from the adsorbed complex to the saddle.", "eV": null, "withheld_because": ["The single point of the saddle, whose energy is the one used, lies 0.44 eV below the run that made its structure, so the two are probably in different electronic states."]}, {"quantity": "adsorption energy", "definition": "The energy of the adsorbed complex less that of the reactants apart. It's negative where the gas binds, before it reacts. Only places near the reacting sites were searched.", "eV": {"r²SCAN+rVV10": -0.28, "CCSD(T) on a cluster": -0.23, "HSE06-D3(BJ)": -0.25, "rev-vdW-DF2": -0.26, "RPBE": 0.07, "ωB97M-V on a cluster": -0.24}, "agreement": "The slab's 3 methods with dispersion agree on the sign, and span 0.03 eV, or 11% of r²SCAN+rVV10's value. RPBE, without dispersion, has the opposite sign to r²SCAN+rVV10.", "zero_point_term_to_add_eV": {"r²SCAN+rVV10": 0.02}}, {"quantity": "reaction energy", "definition": "The energy of the products apart less that of the reactants apart. It's negative where the step releases energy. The surface after was relaxed from this path's end, and may not be in its lowest form.", "eV": {"r²SCAN+rVV10": 1.43, "CCSD(T) on a cluster": 1.57, "HSE06-D3(BJ)": 1.5, "rev-vdW-DF2": 1.36, "RPBE": 1.06, "ωB97M-V on a cluster": 1.53}, "agreement": "The slab's 3 methods with dispersion agree on the sign, and span 0.14 eV, or 10% of r²SCAN+rVV10's value. RPBE, without dispersion, has the same sign as r²SCAN+rVV10.", "zero_point_term_to_add_eV": {"r²SCAN+rVV10": -0.01}}, {"quantity": "reaction energy to the lowest product found", "definition": "The same equation's energy, to the lowest product of a separate search over sites and conformers, which a learned potential proposed and DFT relaxed. No path to that product was calculated. This case's series take this value. Its route or site: directly. In it O78 is bonded to Si71 and Cl106; Cl106 is bonded to O78.", "eV": {"r²SCAN+rVV10": 1.33, "HSE06-D3(BJ)": 1.39, "rev-vdW-DF2": 1.26, "RPBE": 1.0}, "agreement": "The slab's 3 methods with dispersion agree on the sign, and span 0.13 eV, or 10% of r²SCAN+rVV10's value. RPBE, without dispersion, has the same sign as r²SCAN+rVV10."}, {"quantity": "reaction energy before anything leaves", "definition": "The energy of the path's end less that of the reactants apart.", "eV": {"r²SCAN+rVV10": 1.03, "CCSD(T) on a cluster": 1.16, "HSE06-D3(BJ)": 1.07, "rev-vdW-DF2": 1.01, "RPBE": 1.25, "ωB97M-V on a cluster": 1.1}, "agreement": "The slab's 3 methods with dispersion agree on the sign, and span 0.06 eV, or 6% of r²SCAN+rVV10's value. RPBE, without dispersion, has the same sign as r²SCAN+rVV10.", "zero_point_term_to_add_eV": {"r²SCAN+rVV10": 0.0}}, {"quantity": "desorption energy of what leaves", "definition": "The energy of the products apart less that of the path's end. It includes the surface's relaxation afterwards, and no barrier to it was searched for.", "eV": {"r²SCAN+rVV10": 0.4, "CCSD(T) on a cluster": 0.41, "HSE06-D3(BJ)": 0.43, "rev-vdW-DF2": 0.35, "RPBE": -0.18, "ωB97M-V on a cluster": 0.42}, "agreement": "The slab's 3 methods with dispersion agree on the sign, and span 0.08 eV, or 20% of r²SCAN+rVV10's value. RPBE, without dispersion, has the opposite sign to r²SCAN+rVV10.", "zero_point_term_to_add_eV": {"r²SCAN+rVV10": -0.01}}], "notes": ["No rate is given, since the barrier or the vibrations that were calculated don't support one.", "CCSD(T) on a cluster gave no energy for the saddle. A closed shell or a doublet on the cluster can't stand for the slab's spin.", "ωB97M-V on a cluster gave no energy for the saddle. A closed shell or a doublet on the cluster can't stand for the slab's spin."], "states": {"about": "All of these are r²SCAN+rVV10's, unless a key names another method. An atom's number is its place in the cell, and a bonded neighbour is any atom within about 1.3 times the sum of the covalent radii, which at a saddle can be a mere contact. Energies count from the surface before the step, with any arriving gas far away. An imaginary wavenumber is from DFT's curvature along a direction that the optimiser's model gave, so its size is roughly a lower limit. An atom's moment is that within its Voronoi cell. A slab's gap and edges are those of the whole thin slab at its k-points, surface states and underside included, so they aren't the material's own. Where a molecule has no bound empty level, its LUMO is a state of its box. The dipole is the whole cell's, and is positive where its positive end is on top. Bader's charges are from VASP's smooth valence density, in basins that critic2 found, and in tests lay up to 0.23 e from those of our DFT code (about 6% of Si's, and 10% of H's). ", "in_order": [{"state": "the surface before the step", "is": "a minimum", "lengths_Å": {"Si74–O78": 1.61}, "bonded_neighbours_Å": {"Si74": "O78 1.61, Cl103 2.01, Cl101 2.03, Cl100 2.04", "O78": "Si74 1.61, Si71 1.64"}, "bader_charges_e": {"Si74": 3.01, "O78": -1.62}, "gap_eV": {"r²SCAN+rVV10": 6.41, "HSE06-D3(BJ)": 7.5}, "band_edges_from_the_vacuum_eV": {"r²SCAN+rVV10": {"highest_filled": -8.06, "lowest_empty": -1.65}, "HSE06-D3(BJ)": {"highest_filled": -9.0, "lowest_empty": -1.5}}, "dipole_e_Å": -0.24, "angles_deg": {"Si74–O78–Si71": 134}}, {"state": "the arriving gas", "is": "a molecule of Cl₂", "lengths_Å": {"Cl105–Cl106": 1.99}, "bonded_neighbours_Å": {"Cl105": "Cl106 1.99", "Cl106": "Cl105 1.99"}, "bader_charges_e": {"Cl105": 0.0, "Cl106": 0.0}, "homo_lumo_gap_eV": {"r²SCAN+rVV10": 3.5, "HSE06-D3(BJ)": 4.8}}, {"state": "the adsorbed complex", "is": "a minimum off the path, the lowest that was found with the gas whole, which may lie at another site", "energy_eV": -0.28, "lengths_Å": {"Cl105–Cl106": 2.01, "Cl106–O94": 2.7, "Cl106–Si72": 3.56}, "bonded_neighbours_Å": {"Si72": "O70 1.61, O94 1.62, O60 1.63, O96 1.63", "O94": "H95 0.98, Si72 1.62", "Cl105": "Cl106 2.01", "Cl106": "Cl105 2.01"}, "bader_charges_e": {"Si72": 3.24, "O94": -1.48, "Cl105": -0.04, "Cl106": 0.01, "sum over the atoms from the gas": -0.04}, "gap_eV": {"r²SCAN+rVV10": 3.61, "HSE06-D3(BJ)": 4.9}, "dipole_e_Å": -0.39}, {"state": "the path's start", "is": "a minimum", "energy_eV": -0.2, "lengths_Å": {"Si74–Cl105": 4.49, "O78–Cl106": 3.51, "Cl105–Cl106": 1.99, "Si74–O78": 1.61}}, {"state": "the saddle", "is": "a saddle", "lengths_Å": {"Si74–Cl105": 2.22, "O78–Cl106": 2.21, "Cl105–Cl106": 2.81, "Si74–O78": 1.71}, "angles_deg": {"Cl106–Cl105–Si74": 78, "O78–Si74–Cl105": 87, "Cl105–Cl106–O78": 64, "Si74–O78–Cl106": 108}, "imaginary_wavenumber_per_cm": 292, "bonded_neighbours_Å": {"Si74": "O78 1.71, Cl100 2.03, Cl103 2.07, Cl105 2.22, Cl101 2.22", "O78": "Si74 1.71, Si71 1.72", "Cl105": "Si74 2.22", "Cl106": "none"}, "bader_charges_e": {"Si74": 2.96, "O78": -1.38, "Cl105": -0.43, "Cl106": 0.1}, "moments_muB": {"cell": 2.0, "Cl106": 1.07, "Cl105": 0.4, "O78": 0.32}, "gap_eV": {"r²SCAN+rVV10": 0.79, "HSE06-D3(BJ)": 1.59}, "dipole_e_Å": -0.26}, {"state": "the path's end", "is": "a minimum", "energy_eV": 1.03, "lengths_Å": {"Si74–Cl105": 2.01, "O78–Cl106": 1.69, "Cl105–Cl106": 3.72, "Si74–O78": 4.17}, "bonded_neighbours_Å": {"Si74": "Cl105 2.01, Cl100 2.02, Cl101 2.02, Cl103 2.04", "O78": "Si71 1.67, Cl106 1.69", "Cl105": "Si74 2.01", "Cl106": "O78 1.69"}, "bader_charges_e": {"Si74": 2.9, "O78": -1.03, "Cl105": -0.7, "Cl106": 0.2}, "gap_eV": {"r²SCAN+rVV10": 4.08, "HSE06-D3(BJ)": 5.56}, "dipole_e_Å": 0.01}, {"state": "the surface after the step", "is": "a minimum", "lengths_Å": {"O78–Cl106": 1.69}, "bonded_neighbours_Å": {"O78": "Si71 1.67, Cl106 1.69", "Cl106": "O78 1.69"}, "bader_charges_e": {"O78": -1.03, "Cl106": 0.2}, "gap_eV": {"r²SCAN+rVV10": 4.09, "HSE06-D3(BJ)": 5.56}, "band_edges_from_the_vacuum_eV": {"r²SCAN+rVV10": {"highest_filled": -7.3, "lowest_empty": -3.2}, "HSE06-D3(BJ)": {"highest_filled": -8.14, "lowest_empty": -2.57}}, "dipole_e_Å": -0.08}, {"state": "the leaving gas", "is": "a molecule of SiCl₄", "lengths_Å": {"Si74–Cl105": 2.02}, "bonded_neighbours_Å": {"Si74": "Cl100 2.02, Cl105 2.02, Cl101 2.02, Cl103 2.02", "Cl105": "Si74 2.02"}, "bader_charges_e": {"Si74": 2.9, "Cl105": -0.73}, "homo_lumo_gap_eV": {"r²SCAN+rVV10": 7.12, "HSE06-D3(BJ)": 7.91}}]}, "structures": {"about": "Positions in Å of the reacting groups and the atoms that hold them, with the vacuum along +z. The minima and saddles are r²SCAN+rVV10's. The slab is periodic in its plane, so two bonded atoms may be printed a cell apart.", "the path's start": "Si71 10.86 0.37 14.55; Si74 9.63 0.87 17.25; O78 9.77 0.28 15.76; Cl100 11.11 0.22 18.46; Cl101 9.75 2.92 17.18; Cl103 7.84 0.36 18.01; Cl105 8.43 -3.30 18.39; Cl106 9.90 -2.96 17.10", "the saddle": "Si71 10.96 0.30 14.48; Si74 9.52 1.02 17.25; O78 9.97 0.11 15.87; Cl100 10.85 0.91 18.79; Cl101 10.50 2.75 16.27; Cl103 7.82 2.14 17.60; Cl105 8.34 -0.75 17.87; Cl106 10.51 -1.93 16.52", "the path's end": "Si71 10.85 0.34 14.51; Si74 9.41 3.23 18.65; O78 9.61 0.36 15.63; Cl100 9.22 2.78 20.61; Cl101 11.22 2.59 17.99; Cl103 9.32 5.25 18.41; Cl105 7.93 2.38 17.59; Cl106 9.90 -0.70 16.93"}, "notes_on_the_results": {"doubts": ["The total spin changes between the path's start and the saddle. The crossing between the spin states wasn't calculated, and may lie higher or slow the step.", "The total spin changes between the saddle and the path's end. The crossing between the spin states wasn't calculated, and may lie higher or slow the step."]}, "run_times": ["search for the lowest product with the learned potential PET-MAD and D3(BJ), 3 runs (102 to 106 atoms): 362 to 858 s each on 16 vCPUs (AMD EPYC).", "relaxations with the learned potential PET-MAD and D3(BJ) (104 atoms): 312 s on 8 vCPUs (Intel Xeon).", "search for the step's paths with the learned potential PET-MAD and D3(BJ) (106 atoms): 6,360 s on 16 vCPUs (AMD EPYC).", "starts for a second search with the learned potential PET-MAD and D3(BJ) (106 atoms): 461 s on 8 vCPUs (AMD EPYC).", "searches for saddles and their ends with a learned potential, and not DFT (106 atoms): 226 s on one shared H100.", "first guesses at the step's saddles with the learned potential PET-MAD and D3(BJ) (106 atoms): 459 s on 16 vCPUs (AMD EPYC).", "relaxations with a learned potential, and not DFT (101 atoms): 33 s on one shared H100.", "checks of the proposed structures with the learned potential PET-MAD and D3(BJ) (106 atoms): 40 s on 8 vCPUs (AMD EPYC).", "single points of a molecule or a capped cluster in HSE06-D3(BJ), ωB97M-V, r²SCAN+rVV10, in a triple-zeta basis, in PySCF, 6 runs (2 to 11 atoms): 11 to 104 s each on 8 vCPUs (AMD EPYC, Intel Xeon).", "CCSD(T) of a molecule or a capped cluster in a triple-zeta basis, with MP2 in a quadruple-zeta one, in PySCF, 4 runs (2 to 9 atoms): 8 to 98 s each on 8 vCPUs (Intel Xeon).", "CCSD(T) of a molecule or a capped cluster in a triple-zeta basis, with MP2 in a quadruple-zeta one, in PySCF, 2 runs (11 atoms): 303 to 338 s each on 16 vCPUs (AMD EPYC, Intel Xeon)."]}